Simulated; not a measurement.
{"formula": "Ba2PdPt4Sn3", "space_group": "P-4m2", "property": "plasma frequency and Fermi velocity", "method": {"name": "r²SCAN", "program": "The DFT code and BoltzTraP2 26.3.1", "known_error": "In our tests on 28 metals, its plasma frequencies missed the measured ones by 13% in the median and were mostly too high, most of all in the magnets Fe and FeSn, at 1.7 and 2.6 times the measured."}, "notes": ["BoltzTraP2 interpolated the bands from 228 irreducible k-points. The sums over the Fermi surface are at 300 K, without spin–orbit coupling. The plasma frequency is Drude's, unscreened. All electrons are taken to have one mean free path λ, which isn't calculated. Correlations that make electrons heavier are left out."], "values": {"plasma_frequency_eV": 4.13, "rms_fermi_velocity_1e5_m_per_s": 5.39, "resistivity_times_mean_free_path_1e-16_ohm_m2": 16.1, "lowest_plasma_frequency_eV": 2.61, "highest_plasma_frequency_eV": 4.7, "resistivity_times_mean_free_path_along_best_axis_1e-16_ohm_m2": 12.6, "resistivity_times_mean_free_path_along_worst_axis_1e-16_ohm_m2": 35.2}, "structure": {"cell": {"a": 4.636, "c": 10.937}, "sites": [["Ba", "2g", 0, 0.5, 0.2428], ["Pd", "1a", 0, 0, 0], ["Pt", "1c", 0.5, 0.5, 0.5], ["Pt", "1d", 0, 0, 0.5], ["Pt", "2g", 0, 0.5, 0.8667], ["Sn", "1b", 0.5, 0.5, 0], ["Sn", "2g", 0, 0.5, 0.6227]], "relaxed_in": "r²SCAN", "starting_structure": "a calculated one from the Alexandria database"}, "ground_state": {"method": "r²SCAN", "program": "dft", "energy_above_hull_meV_per_atom": 71, "magnetic_order": "none"}, "notes_on_the_results": {"notes": ["The plasma frequency is 4.70 eV in the ab plane and 2.61 along c, with a root mean square of 4.13. On their own k-mesh, these sums have 0.53 states per eV and atom at the Fermi level.", "The resistivity times λ is 12.6 × 10⁻¹⁶ Ω m² in the ab plane and 35.2 along c, with a harmonic mean of 16.1."]}, "run_times": {"this_property": ["r²SCAN single point with band energies (10 atoms, 196 k-points, bands at 40 k-points): 17 s on 4 vCPUs (AMD EPYC).", "r²SCAN single point with band energies, 4 runs (10 atoms, 196 k-points): from 28 s (bands at 98 k-points) to 53 s (bands at 320 k-points) on 16 vCPUs, summing to 2.7 min.", "BoltzTraP2, band interpolation and Boltzmann transport, 3 runs (10 atoms, 8 bands): from 4 s (40 irreducible k-points) to 6 s (228 irreducible k-points) on 4 vCPUs (AMD EPYC), summing to 15 s.", "Together these used 45 vCPU-minutes."]}}